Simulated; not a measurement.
{"formula": "K2Ga2Sb2O7", "space_group": "P-3m1", "property": "band gap under pressure", "method": {"name": "r²SCAN, from cells of slightly less and more volume with the shape and atoms relaxed, at 0 K", "program": "dft", "known_error": "In our tests of r²SCAN on nine mostly stiff crystals without moments, the gap's dE/d ln V was on average 1.0 eV from the measured one and its dE/dP 7 meV per GPa, though a soft crystal's error per GPa can be many times that."}, "notes": ["The slopes leave out spin–orbit coupling, which can change them.", "The remaining notes are on the crystal's structure and ground state.", "The gap in r²SCAN is typically 20 to 30% too narrow, by our tests."], "structure": {"cell": {"a": 5.744, "c": 8.241}, "sites": [["K", "2d", "1/3", "2/3", 0.4097], ["Ga", "2c", 0, 0, 0.2169], ["Sb", "2d", "1/3", "2/3", 0.8365], ["O", "1a", 0, 0, 0], ["O", "6i", 0.1725, 0.8275, 0.7011]], "relaxed_in": "r²SCAN", "starting_structure": "a calculated one, made by putting other elements into a structure from the Materials Project or the Crystallography Open Database and relaxing it with the learned potential PET-OMat"}, "values": {"gap_slope_with_pressure_meV_per_GPa": -63.3, "gap_slope_with_log_volume_eV": 2.61, "least_direct_gap_slope_with_log_volume_eV": 1.6, "hydrostatic_bulk_modulus_GPa": 41.2}, "ground_state": {"method": "r²SCAN", "program": "dft", "energy_above_hull_meV_per_atom": 0, "band_gap_eV": 3.71, "band_gap_with_spin_orbit_eV": 3.71, "magnetic_order": "none"}, "notes_on_the_results": {"notes": ["With 2% less and more volume (steps of 0.02 in ln V), and the shape and atoms relaxed, the pressure changes by +0.86 and −0.79 GPa, which is a bulk modulus of 41.2 GPa. Each 1% of volume changes a by 0.16% and c by 0.69%.", "The r²SCAN gap changes by −54 meV when squeezed and by +51 meV when stretched, so dE/d ln V is 2.61 eV and dE/dP is −63.3 meV per GPa.", "The least direct gap changes by −34 meV when squeezed and by +30 meV when stretched, so its dE/d ln V is 1.60 eV and its dE/dP is −38.8 meV per GPa."]}, "run_times": {"this_property": ["r²SCAN relaxation in a fixed cell, 3 runs (13 atoms, 240 k-points): from 25 s (2 steps) to 54 s (4 steps) on 4 vCPUs (Intel Xeon), summing to 2.2 min.", "r²SCAN relaxation in a fixed cell, 2 runs (13 atoms, 240 k-points, 3 steps): 10 to 11 s each on 16 vCPUs (Intel Xeon).", "r²SCAN single point with band energies, 3 runs (13 atoms, 48 k-points, bands at 36 k-points): 16 to 19 s each on 4 vCPUs (Intel Xeon), summing to 54 s.", "Together these used 18 vCPU-minutes."]}}